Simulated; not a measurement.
{"formula": "Na3SbSe3", "space_group": "P2_13", "property": "phonon spectrum", "method": {"name": "harmonic phonons by finite displacements in r²SCAN+rVV10", "program": "The DFT code for the forces and phonopy 4.13 for the interpolation, with our own scripts for the force constants and sums", "known_error": "In our tests of r²SCAN on insulators without moments, the highest optical frequency at Γ, without any longitudinal shift, was typically 1.3% from the measured one (91 crystals) and the entropy at 298 K 1.2% (62), with nine in ten within about 6 and 4%, but one soft polar mode was 30% too low."}, "notes": ["The force constants are from frozen waves at 4 distinct wavevectors, on a superlattice that is at least 17 Å across.", "The LO–TO splitting is from Born charges and ε∞ found by perturbation theory with r²SCAN.", "The optical frequencies at Γ are without the shift of the longitudinal modes.", "The sums over the modes are given whether or not the crystal survives to each temperature, and leave out anharmonicity and thermal expansion.", "An instability between the calculated wavevectors could be missed, as could a weak one to a uniform strain.", "The Debye temperature is that of a Debye spectrum with the same mean frequency, and can lie far from the usual one, which rests on the sound waves.", "The dispersion's lines are in the reciprocal axes of the conventional cell, and run from Γ up to the wave that doubles the primitive cell. A point with * is interpolated, which is least sure for the lowest branches, and can make a real mode imaginary. At ζ = 0 the longitudinal modes have their shift for that direction.", "The values leave out spin–orbit coupling.", "The remaining notes are on the crystal's structure and ground state.", "The gap in r²SCAN+rVV10 is typically 20 to 30% too narrow, by our tests."], "structure": {"cell": {"a": 8.923}, "sites": [["Na", "4a", 0.0822, 0.0822, 0.0822], ["Na", "4a", 0.3137, 0.3137, 0.3137], ["Na", "4a", 0.8231, 0.8231, 0.8231], ["Sb", "4a", 0.5364, 0.5364, 0.5364], ["Se", "12b", 0.0015, 0.7396, 0.1138]], "relaxed_in": "r²SCAN+rVV10", "starting_structure": "a calculated one from the Materials Project"}, "values": {"has_imaginary_modes": false, "highest_frequency_cm-1": 236, "optical_frequencies_at_gamma_cm-1": [49, 49, 49, 49, 49, 56, 56, 56, 58, 58, 59, 62, 62, 62, 65, 68, 68, 68, 81, 81, 82, 82, 82, 90, 90, 90, 101, 101, 101, 104, 104, 104, 105, 110, 110, 110, 114, 114, 115, 115, 115, 118, 118, 118, 119, 138, 138, 138, 145, 146, 146, 146, 146, 146, 151, 151, 151, 157, 157, 157, 167, 167, 167, 167, 168, 168, 183, 183, 183, 211, 212, 212, 212, 213, 213, 215, 215, 215, 227, 227, 227], "highest_longitudinal_frequency_at_gamma_cm-1": 236, "frequencies_at_zone_boundary_cm-1": {"X": [31, 31, 32, 32, 48, 48, 53, 53, 55, 55, 56, 56, 62, 62, 63, 63, 65, 65, 69, 69, 72, 72, 81, 81, 84, 84, 94, 94, 97, 97, 99, 99, 103, 103, 108, 108, 110, 110, 113, 113, 114, 114, 115, 115, 118, 118, 120, 120, 133, 133, 141, 141, 143, 143, 147, 147, 150, 150, 152, 152, 158, 158, 164, 164, 166, 166, 171, 171, 180, 180, 187, 187, 206, 206, 210, 210, 214, 214, 219, 219, 228, 228, 234, 234], "M": [37, 37, 41, 41, 45, 45, 49, 49, 56, 56, 61, 61, 63, 63, 65, 65, 66, 66, 67, 67, 75, 75, 78, 78, 89, 89, 92, 92, 96, 96, 98, 98, 106, 106, 108, 108, 111, 111, 113, 113, 114, 114, 115, 115, 118, 118, 120, 120, 131, 131, 134, 134, 140, 140, 144, 144, 151, 151, 152, 152, 163, 163, 164, 164, 171, 171, 172, 172, 180, 180, 189, 189, 204, 204, 204, 204, 214, 214, 223, 223, 229, 229, 235, 235], "R": [44, 44, 44, 44, 48, 48, 48, 48, 60, 60, 60, 60, 61, 61, 61, 61, 69, 69, 69, 69, 79, 79, 79, 79, 93, 93, 93, 93, 95, 95, 95, 95, 108, 108, 108, 108, 111, 111, 111, 111, 114, 114, 114, 114, 120, 120, 120, 120, 133, 133, 133, 133, 136, 136, 136, 136, 151, 151, 151, 151, 169, 169, 169, 169, 172, 172, 172, 172, 184, 184, 184, 184, 202, 202, 202, 202, 217, 217, 217, 217, 234, 234, 234, 234]}, "dispersion_cm-1": {"(ζ, 0, 0)": {"ζ = 0": [0, 0, 0, 49, 49, 49, 49, 49, 56, 56, 56, 58, 58, 59, 62, 62, 62, 65, 68, 68, 68, 81, 81, 82, 82, 82, 90, 90, 90, 101, 101, 102, 104, 104, 105, 105, 110, 110, 112, 114, 114, 115, 115, 117, 118, 118, 119, 124, 138, 138, 140, 145, 146, 146, 146, 146, 150, 151, 151, 153, 157, 157, 167, 167, 167, 167, 167, 168, 168, 183, 183, 190, 211, 212, 212, 213, 213, 215, 215, 215, 227, 227, 227, 236], "ζ = 1/4*": [16, 17, 29, 43, 45, 49, 50, 52, 53, 56, 58, 58, 60, 62, 62, 63, 64, 65, 66, 69, 70, 78, 81, 81, 83, 86, 86, 93, 94, 99, 100, 100, 103, 105, 107, 108, 110, 111, 112, 114, 114, 114, 115, 115, 118, 119, 119, 123, 135, 137, 138, 142, 144, 145, 147, 147, 150, 151, 152, 154, 156, 160, 162, 165, 166, 167, 168, 170, 175, 182, 185, 189, 209, 209, 211, 212, 212, 214, 217, 218, 227, 227, 230, 236], "ζ = 1/2": [31, 31, 32, 32, 48, 48, 53, 53, 55, 55, 56, 56, 62, 62, 63, 63, 65, 65, 69, 69, 72, 72, 81, 81, 84, 84, 94, 94, 97, 97, 99, 99, 103, 103, 108, 108, 110, 110, 113, 113, 114, 114, 115, 115, 118, 118, 120, 120, 133, 133, 141, 141, 143, 143, 147, 147, 150, 150, 152, 152, 158, 158, 164, 164, 166, 166, 171, 171, 180, 180, 187, 187, 206, 206, 210, 210, 214, 214, 219, 219, 228, 228, 234, 234]}, "(ζ, ζ, 0)": {"ζ = 0": [0, 0, 0, 49, 49, 49, 49, 49, 56, 56, 56, 58, 58, 59, 62, 62, 62, 65, 68, 68, 68, 81, 81, 82, 82, 82, 90, 90, 90, 101, 101, 102, 104, 104, 105, 105, 110, 110, 112, 114, 114, 115, 115, 117, 118, 118, 119, 124, 138, 138, 140, 145, 146, 146, 146, 146, 150, 151, 151, 153, 157, 157, 167, 167, 167, 167, 167, 168, 168, 183, 183, 190, 211, 212, 212, 213, 213, 215, 215, 215, 227, 227, 227, 236], "ζ = 1/4*": [22, 23, 40, 41, 44, 47, 49, 52, 54, 55, 58, 59, 61, 62, 63, 64, 65, 66, 67, 68, 70, 78, 80, 81, 84, 86, 87, 93, 96, 98, 99, 99, 104, 106, 107, 108, 110, 112, 113, 114, 114, 114, 115, 116, 118, 118, 118, 122, 134, 136, 137, 139, 141, 143, 144, 146, 150, 150, 152, 154, 159, 162, 163, 165, 168, 169, 170, 171, 175, 182, 186, 189, 206, 207, 208, 210, 213, 214, 220, 221, 228, 228, 232, 236], "ζ = 1/2": [37, 37, 41, 41, 45, 45, 49, 49, 56, 56, 61, 61, 63, 63, 65, 65, 66, 66, 67, 67, 75, 75, 78, 78, 89, 89, 92, 92, 96, 96, 98, 98, 106, 106, 108, 108, 111, 111, 113, 113, 114, 114, 115, 115, 118, 118, 120, 120, 131, 131, 134, 134, 140, 140, 144, 144, 151, 151, 152, 152, 163, 163, 164, 164, 171, 171, 172, 172, 180, 180, 189, 189, 204, 204, 204, 204, 214, 214, 223, 223, 229, 229, 235, 235]}, "(ζ, ζ, ζ)": {"ζ = 0": [0, 0, 0, 49, 49, 49, 49, 49, 56, 56, 56, 58, 58, 59, 62, 62, 62, 65, 68, 68, 68, 81, 81, 82, 82, 82, 90, 90, 90, 101, 101, 102, 104, 104, 105, 105, 110, 110, 112, 114, 114, 115, 115, 117, 118, 118, 119, 124, 138, 138, 140, 145, 146, 146, 146, 146, 150, 151, 151, 153, 157, 157, 167, 167, 167, 167, 167, 168, 168, 183, 183, 190, 211, 212, 212, 213, 213, 215, 215, 215, 227, 227, 227, 236], "ζ = 1/4*": [28, 28, 42, 44, 46, 48, 50, 50, 55, 56, 57, 60, 61, 62, 63, 64, 65, 66, 68, 70, 70, 77, 80, 81, 86, 87, 87, 92, 97, 97, 98, 99, 104, 107, 108, 109, 111, 111, 113, 114, 114, 114, 115, 115, 117, 118, 119, 122, 133, 135, 137, 137, 140, 141, 141, 143, 150, 150, 151, 153, 161, 164, 164, 168, 168, 170, 170, 171, 176, 182, 187, 189, 204, 205, 208, 208, 212, 216, 219, 221, 229, 230, 233, 236], "ζ = 1/2": [44, 44, 44, 44, 48, 48, 48, 48, 60, 60, 60, 60, 61, 61, 61, 61, 69, 69, 69, 69, 79, 79, 79, 79, 93, 93, 93, 93, 95, 95, 95, 95, 108, 108, 108, 108, 111, 111, 111, 111, 114, 114, 114, 114, 120, 120, 120, 120, 133, 133, 133, 133, 136, 136, 136, 136, 151, 151, 151, 151, 169, 169, 169, 169, 172, 172, 172, 172, 184, 184, 184, 184, 202, 202, 202, 202, 217, 217, 217, 217, 234, 234, 234, 234]}}, "density_of_states": {"bin_width_cm-1": 20, "percent_of_modes": [0, 3, 11, 13, 11, 18, 7, 9, 10, 4, 8, 6]}, "mean_frequency_cm-1": 123, "mean_frequency_by_element_cm-1": {"Na": 136, "Sb": 122, "Se": 111}, "debye_temperature_of_the_mean_frequency_K": 236, "widest_gap_cm-1": 12, "branch_groups": [{"branches": 48, "range_cm-1": [0, 124], "kinetic_energy_percent": {"Se": 52, "Na": 33, "Sb": 15}}, {"branches": 24, "range_cm-1": [131, 190], "kinetic_energy_percent": {"Na": 80, "Se": 18}}, {"branches": 12, "range_cm-1": [202, 236], "kinetic_energy_percent": {"Se": 55, "Sb": 36}}], "zero_point_energy_meV_per_atom": 22.9, "vibrational_free_energy_meV_per_atom": {"50 K": 22, "100 K": 16, "200 K": -10, "298 K": -48, "600 K": -207, "1000 K": -478}, "vibrational_entropy_J_per_K_mol_atoms": {"50 K": 6.5, "100 K": 17.1, "200 K": 31.9, "298 K": 41.3, "600 K": 58.5, "1000 K": 71.1}, "isochoric_heat_capacity_J_per_K_mol_atoms": {"50 K": 11.0, "100 K": 19.0, "200 K": 23.1, "298 K": 24.1, "600 K": 24.7, "1000 K": 24.9}, "isochoric_specific_heat_at_298_K_J_per_g_K": 0.394, "mean_on_site_force_constant_N_per_m": {"Na": 27, "Sb": 149, "Se": 75}, "rms_displacement_along_one_axis_at_298_K_Å": {"Na": 0.164, "Sb": 0.124, "Se": 0.137}, "rms_displacement_along_one_axis_at_0_K_Å": {"Na": 0.078, "Sb": 0.043, "Se": 0.051}}, "measured": ["Measured: highest zone-centre phonon 214 cm⁻¹ (powder, FT-Raman)."], "ground_state": {"method": "r²SCAN+rVV10", "program": "dft", "energy_above_hull_meV_per_atom": 0, "magnetic_order": "none"}, "notes_on_the_results": {"notes": ["The zone's boundary is listed only where a wave doubles the cell. The softest mode there has 56% of its kinetic energy on Se, 29% on Sb and 15% on Na, and moves the atoms mostly across the wavevector."]}, "run_times": {"this_property": ["r²SCAN+rVV10 single point (28 atoms, 32 k-points): 64 s on 4 vCPUs (Intel Xeon).", "r²SCAN+rVV10 single point, 63 runs: from 13 s (28 atoms, 32 k-points) to 75 s (56 atoms, 16 k-points) on 16 vCPUs, summing to 38 min.", "r²SCAN DFPT permittivity and Born charges with their ground state (28 atoms, 3×3×3 k-mesh, further k-points of its own for the field's response): 31 s on 16 vCPUs (Intel Xeon).", "phonopy, phonon spectrum and thermal properties from given force constants (28 atoms): 3 s on 4 vCPUs (AMD EPYC).", "phonopy, phonon density of states from given force constants (28 atoms): 2 s on 4 vCPUs (AMD EPYC).", "phonopy, phonon dispersion from given force constants (28 atoms): 2 s on 4 vCPUs (AMD EPYC).", "Together these used 10 vCPU-hours."]}}